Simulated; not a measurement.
{"formula": "Sr2Ni16Al", "space_group": "R3m", "property": "orbital make-up of the electronic states", "method": {"name": "r²SCAN, with Löwdin's projections of the states", "program": "our DFT code", "known_error": "In our tests on 61 crystals, our DFT code and VASP agreed within 0.05 eV on a centre and 1 point on a share nine times in ten, but another choice of orbitals often changes a share by 10 to 60% of itself, and typically moves a centre by 0.1 eV, or by 0.3 for an early metal's d and 0.7 for a metal's p."}, "notes": ["Our DFT code projects the states on free atoms' orbitals, made orthogonal by Löwdin's method, and our own script averages over energy, so counts and shares are approximate.", "A shell's centre is the mean energy of the middle 80% of its filled states, over all its element's atoms, and its marks are the means around their 10% and 90% points. Its count includes its share of the bonds, so a formally empty shell has one too.", "Energies are from the Fermi level, and states are counted down to −12 eV, or −17 for Al 3p. A shell may have gaps between its marks, so its centre is a mean and needn't be a level. Weight in a distant band can pull a mark far out, and the centre too.", "Densities of states are of both spins, and are converged to about 5%, except beside narrow peaks and in dips. Those at the Fermi level are averaged over about 0.1 eV, so beside a steep edge they take in its tail.", "The rest of the states lies in shells that aren't named, such as most elements' outer s, or in no orbital, as between the atoms. Most metals' empty p shells aren't projected on, so their neighbours' counts and shares take in part of that weight.", "The empty d shell of Sr is projected on for the shares, and not for the counts.", "The d shell of Sr is wide enough to take in part of the neighbours' states, so its weight at the Fermi level can be too high.", "The remaining notes are on the crystal's structure and ground state.", "r²SCAN can give a metal moments that are too large, or that the real one lacks, and can choose the wrong order."], "structure": {"cell": {"a": 8.384, "c": 12.117}, "sites": [["Sr", "3a", 0, 0, 0], ["Sr", "3a", 0, 0, 0.3052], ["Ni", "3a", 0, 0, 0.5522], ["Ni", "9b", 0.1614, 0.8386, 0.8261], ["Ni", "9b", 0.1672, 0.8328, 0.4833], ["Ni", "9b", 0.1714, 0.8286, 0.1391], ["Ni", "18c", -0.0004, 0.2859, 0.649], ["Al", "3a", 0, 0, 0.7426]], "relaxed_in": "r²SCAN", "starting_structure": "a calculated one from the Alexandria database"}, "values": {"filled_shells": {"Ni 3d": {"electrons_per_atom": 8.9, "centre_eV": -2.03, "lower_mark_eV": -3.8, "upper_mark_eV": -0.6}, "Al 3p": {"electrons_per_atom": 2.5, "centre_eV": -4.48, "lower_mark_eV": -6.8, "upper_mark_eV": -1.8}}, "states_at_the_fermi_level_per_eV_per_atom": 0.99, "mean_states_per_eV_per_atom_in_ranges_from_the_fermi_level": {"−1.5 to 0 eV": 1.97, "−0.3 to 0 eV": 1.02, "0 to 0.3 eV": 0.9, "0 to 1.5 eV": 0.56}, "shares_at_the_fermi_level_percent": {"Ni 3d": 88, "Sr 4d": 2, "Al 3p": 1, "the rest": 9}, "states_at_the_fermi_level_per_eV_per_atom_of_its_element": {"Sr 4d": 0.19, "Ni 3d": 1.03, "Al 3p": 0.18}}, "ground_state": {"method": "r²SCAN", "program": "our DFT code", "energy_above_hull_meV_per_atom": 52, "magnetic_order": "ferromagnetic"}, "notes_on_the_results": {"notes": ["Within 1.5 eV of the Fermi level the density of states, per eV and atom and averaged over about 0.1 eV, is highest (2.79) at −1.15 eV. Within 1.5 eV of the Fermi level it is lowest (0.33) at +1.30 eV."]}, "run_times": {"this_property": ["Our DFT code, r²SCAN single point with density of states, 2 runs (19 atoms, 6×6×6 k-mesh, 11×11×11 k-mesh for the density of states, spin-polarised): 4.1 to 6.3 min each on 16 vCPUs.", "Of these, the runs added for the analysis of the shells (methods run: r²SCAN) used 1.7 vCPU-hours.", "Of these, the runs added for the analysis of the Fermi level (methods run: r²SCAN) used 66 vCPU-minutes.", "A calculation may also rest on runs that weren't added for it."]}}